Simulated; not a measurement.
{"formula": "Cs2CdGe3S8", "space_group": "P2_12_12_1", "property": "the band gap in LAK, TASK, mTASK or HLE17, semilocal stand-ins for a hybrid", "method": {"name": "a meta-GGA made for gaps, starting from the crystal as relaxed in r²SCAN+rVV10", "program": "VASP 6.6.1", "settings": {"functional": "HLE17"}, "run_in": "HLE17", "in_general": "Each meta-GGA is self-consistent on the ground state's structure and magnetic order, without spin–orbit coupling. Against measured gaps, our mean signed errors for s–p semiconductors and for insulators over 4.5 eV were: TASK +0.1 and −0.5 eV, mTASK +0.4 and +0.5, LAK −0.2 and −2.4, HLE17 −0.3 and −1.7, and r²SCAN −0.6 and −2.5. All were low for oxides with empty d shells, and TASK averaged −0.7 in oxides and fluorides. VASP gives the levels, and our own scripts find the band edges. Any check in GPAW calls Libxc through a wrapper of our own for LAK and HLE17, and makes some of its PAW files afresh.", "caveats": ["HLE17's authors scaled its exchange and correlation empirically, partly to match semiconductors' measured band gaps, and this crystal may have been among those used."]}, "values": {"band_gap_in_HLE17_in_eV": 2.79, "excess_of_the_least_direct_gap_over_the_band_gap_in_HLE17_in_eV": 0}, "structure": {"cell": {"a": 7.422, "b": 12.317, "c": 17.122}, "sites": [["Cs", "4a", 0.2314, 0.1901, 0.3485], ["Cs", "4a", 0.2466, 0.1273, 0.9469], ["Cd", "4a", 0.026, 1, 0.6527], ["Ge", "4a", 0.0258, 0.5291, 0.3455], ["Ge", "4a", 0.2339, 0.5503, 0.6762], ["Ge", "4a", 0.2398, 0.5582, 0.017], ["S", "4a", 0.0025, 0.1216, 0.7713], ["S", "4a", 0.0056, 0.4186, 0.2383], ["S", "4a", 0.0088, 0.1201, 0.5319], ["S", "4a", 0.0095, 0.4094, 0.4477], ["S", "4a", 0.2137, 0.1309, 0.1506], ["S", "4a", 0.2153, 0.3744, 0.6377], ["S", "4a", 0.2317, 0.382, 0.0539], ["S", "4a", 0.2369, 0.3696, 0.8428]], "relaxed_in": "r²SCAN+rVV10", "starting_structure": "a measured one from the Crystallography Open Database"}, "notes_on_the_results": {"notes": ["Band gap in HLE17, by VASP, on the structure that r²SCAN+rVV10 gave: 2.79 eV, direct, at Γ.", "Band gap in r²SCAN+rVV10 itself, by our DFT code in the ground state: 2.69 eV, direct, at a point near k = (0, 0.22, 0). Here k is in the reciprocal axes of the conventional cell."]}, "run_times": {"this_calculation": ["VASP, HLE17 ground state and band-edge search (56 atoms, 8 k-points): 4.4 h on 16 vCPUs (AMD EPYC)."]}}